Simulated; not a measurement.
{"formula": "Cu4HfSe4", "space_group": "I-42m", "property": "dielectric response", "method": {"name": "r²SCAN perturbation theory, at 0 K", "program": "dft", "known_error": "In our tests against measurements, in r²SCAN, electronic permittivities over 5, in transition metals' compounds, were typically 16% too high (12 crystals), and static ones under 20 in those compounds were 13% off (10, mostly measured at room temperature)."}, "notes": ["Our six compounds of Cu had electronic permittivities 15 to 38% too high.", "The indices and the reflectance, at normal incidence, hold well below the gap and above the vibrations, and the polarisability is by Clausius and Mossotti's relation. A single permittivity is a mean over directions, and the single index and the reflectance follow from the mean electronic permittivity. The principal indices are listed lowest first, and the birefringence is their spread.", "Tensors have x along a and y in the plane of a and b, and a Born tensor is that of the atom at its site's listed position, with a row for each direction of the field. An element's sites are numbered in the structure's order.", "The listed frequencies are harmonic, at Γ and transverse, with each degenerate set given once. Stability away from Γ wasn't calculated.", "The static permittivity is for a cell that keeps its shape, so it leaves out any part from a piezoelectric strain.", "The values leave out spin–orbit coupling.", "The remaining notes are on the crystal's structure and ground state.", "r²SCAN puts Cu's and Ag's filled d levels too high, so such a compound's gap is typically 0.6 to 1.1 eV too narrow, and can close."], "caution": "Some of these results are doubtful; see the notes after them.", "values": {"static_permittivity": 9.25, "electronic_permittivity": 8.2, "ionic_permittivity": 1.05, "refractive_index": 2.86, "principal_refractive_indices": [2.86, 2.86, 2.87], "birefringence": 0.01, "reflectance_below_the_gap": 0.233, "electronic_polarisability_Å3_per_formula_unit": 31.4, "static_permittivity_tensor": [[9.29, 0, 0], [0, 9.29, 0], [0, 0, 9.17]], "electronic_permittivity_tensor": [[8.18, 0, 0], [0, 8.18, 0], [0, 0, 8.24]], "born_charges_e": [{"site": "Cu1", "mean": 0.55, "tensor": [[0.72, 0, 0], [0, 0.28, 0], [0, 0, 0.66]]}, {"site": "Cu2", "mean": 0.84, "tensor": [[0.93, 0.09, 0], [0.09, 0.93, 0], [0, 0, 0.66]]}, {"site": "Hf", "mean": 2.26, "tensor": [[2.25, 0, 0], [0, 2.25, 0], [0, 0, 2.27]]}, {"site": "Se", "mean": -1.26, "tensor": [[-1.28, -0.47, -0.51], [-0.47, -1.28, -0.51], [-0.42, -0.42, -1.23]]}], "infrared_active_frequencies_cm-1": [65, 98, 101, 104, 135, 148, 158, 159, 161, 265, 265], "permittivity_that_each_adds": [0.02, 0.12, 0.01, 0.01, 0.01, 0.0, 0.17, 0.16, 0.11, 0.31, 0.13], "other_optical_frequencies_cm-1": [75, 112, 145, 160, 165, 251], "highest_polar_longitudinal_frequency_cm-1": 272}, "structure": {"cell": {"a": 5.704, "c": 11.436}, "sites": [["Cu", "4c", 0, 0.5, 0], ["Cu", "4e", 0, 0, 0.2449], ["Hf", "2a", 0, 0, 0], ["Se", "8i", 0.2446, 0.2446, 0.3729]], "relaxed_in": "r²SCAN", "starting_structure": "a calculated one from the Alexandria database"}, "ground_state": {"method": "r²SCAN", "program": "dft", "energy_above_hull_meV_per_atom": 48, "magnetic_order": "none"}, "notes_on_the_results": {"notes": ["The k-mesh may be coarse for the vibrations. It wasn't refined further, since a small error in their forces would change the static permittivity by under 4%.", "Of the 1.05 that the ions add to the mean permittivity, 0.31 comes from the vibration at 265 cm⁻¹ (kinetic energy 67% Se and 27% Hf), 0.17 from that at 158 cm⁻¹ (59% Cu and 39% Se) and 0.16 from that at 159 cm⁻¹ (55% Cu and 45% Se). The lowest vibration that adds 0.1 or more is at 98 cm⁻¹ (88% Cu and 12% Se), and adds 0.12. The polar vibrations' mean frequency, weighted by what each adds and taken over inverse squares, is 163 cm⁻¹. That leaves out those under 98 cm⁻¹, which together add only 0.02.", "The lowest optical vibration's kinetic energy is 61% Cu and 38% Se, and the highest one's 69% Se and 28% Hf."]}, "run_times": {"this_property": ["r²SCAN DFPT Γ-point phonons, permittivity and Born charges with their ground state (9 atoms, 75 k-points, further k-points of its own for the field's response): 2.5 min on 4 vCPUs (Intel Xeon Platinum 8124M)."]}}